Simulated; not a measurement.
{"subject": "A step of wet etching: the Si–O bond of SiH₂(OH)–OSiH₃, attacked in water by water, helped by H₃PO₄, with 3 further water molecules", "context": "The cluster is a free molecule that stands for one site of hydrogen silsesquioxane, with no lattice to hold it. The etchant is met in hot phosphoric acid. Clusters and etchants are crossed systematically, so this needn't be a workable etch, and one step's rate isn't a film's etch rate.", "cluster_smiles": "O[SiH2:1][O:2][SiH3]", "etchant_smiles": "[OH2:3].OP(O)(O)=O", "numbered_atoms": "1 is the centre, 2 leaves it, and 3 or an atom like it attacks. Protons on N, O, S and halogens are free to move, so the names are of the starting forms.", "total_charge": 0, "method": {"search": "A learned potential (OrbMol-v2), with a correction for the solvent that we fitted to DFT, searched at random for the complexes, intermediates and saddles, with protons passing directly or by way of the other molecules. It kept only paths on which the named etchant breaks the named bond, though a water may bind the centre too, and which leave the cluster's other bonds whole. So an attack by another of the molecules, on another bond or on a capping group may be faster. Most of that search ran on a quicker network that we taught to copy the potential, which then refined the lowest. All structures are closed shells, so no path by way of radicals, or of the solid's own electrons and holes, was searched.", "structures_and_vibrations": "B3LYP-D4 in PySCF, in a C-PCM continuum of water with SMD's radii (but at least 2 Å for metals), then converged the lowest candidates, followed each saddle downhill to both its ends by relaxations in short steps, and gave the vibrations, by differences of its forces. Its basis is def2-SVP on H to F, and def2-TZVP on heavier atoms without the main groups' f functions, with diffuse functions on N, chalcogens and halogens. Every structure, vibration and energy here is from DFT or beyond. ", "energies": "Final energies are single points by PySCF, in the def2-TZVPD basis with density fitting, in SMD's continuum of water at 25 °C, with SMD18's radii for Br and I and at least 2 Å for each metal. Elements past Kr have def2's scalar-relativistic core potentials, and there is no other relativity, no spin–orbit coupling and no counterpoise correction. The second continuum is C-PCM, with 1.2 times the van der Waals radii (1.32 Å for H, and at least 2.4 Å for metals) and no surface tensions. The values in a vacuum are on the same structures. There most ions with two or more negative charges don't bind their last electrons, which only the basis holds in. CCSD(T) is a composite estimate of its basis limit in a vacuum, with ωB97M-V's solvation energy added: Hartree–Fock in quadruple zeta, MP2's correlation extrapolated from triple and quadruple zeta (both by PySCF), and Psi4's DLPNO-CCSD(T) less its local MP2 in triple zeta, with its normal cut-offs, but for a tight one on pairs and looser ones on triples. The bases are jun-cc-pV(n+d)Z for H, B to F and Al to Cl, cc-pwCVnZ for the d block, and aug-cc-pwCVnZ less its highest diffuse shell for the heavier p block, with core potentials from Cu on. The d block's outer cores and the heavier p block's d shells are correlated, and other cores are frozen. On 14 small reactions of ours, the local approximation was 0.014 eV (0.6% of their mean size) from canonical CCSD(T) on average, and at most 0.04 eV (3%), and bound every complex a little too weakly.", "charges_and_bond_orders": "Charges, Wiberg's bond orders (both in intrinsic atomic orbitals) and frontier levels are ωB97M-V's in SMD. Atoms are numbered by their lines in that point's own structure, and angles are in degrees.", "free_energies": "A free energy adds to each method's energy the zero-point and thermal terms of a rigid rotor and harmonic oscillator, with Grimme's free-rotor entropy for soft modes, at 1 mol/L. Each state is the lowest arrangement that was found for it, with no symmetry number or entropy of conformers, so values are for one bond. Changes of conformer and of hydrogen bonds, the moves of protons away from an intermediate's centre or within the reactants' and products' complexes, and a metal's uptake of water are all taken to be fast.", "barriers_and_rates": "The barrier is the largest rise in free energy along the path, from the separate reactants, their complex, or any intermediate that is reached before that rise's top. B3LYP-D4, with estimated thermal terms, judges which minima off the path are so reached. But where such a minimum seemed deep enough to raise the barrier, and its way in lay within about 30 kJ/mol of that top, ωB97M-V at 25 °C settles it for all methods. Every method's barrier is along the path that is lowest by ωB97M-V, which needn't be its own lowest. Rates are Eyring's, with no tunnelling or recrossing. The continuum is that of pure water at 25 °C at every temperature, which is a rough stand-in for a hot or concentrated bath, and its own entropy is counted in the energy. Bringing molecules together costs a gas's entropy here, so a barrier from the separate reactants probably grows too fast with temperature, by roughly 15 kJ/mol in 100 K, and these rates give no reliable activation energy."}, "known_errors": "These calculations missed their check against measurements, in every method. On 31 measured rates of molecules in water, ωB97M-V's barriers are 13 kJ/mol (17%) off on average, which is over a hundredfold in rate. It orders 49 of 53 clearly different pairs of molecules' rates rightly, but its differences are about as far off as the measured ones are large. Against 19 etch rates of Si, Ge and their compounds, each taken as one site's barrier, it's 27 kJ/mol (30%) off, and orders only 16 of 21 clear pairs rightly, so it doesn't predict selectivities. Its 22 activation energies are 30 kJ/mol (51%) too low on average. No molecule tested an oxidation, fluoride's attack on Si, or any bond of Si or Ge but Si–O, and nothing tested HfO₂, ZrO₂, a low-k film or any III–V compound but AlN. For Si–O bonds, ωB97M-V's barriers are 13 kJ/mol (19%) too high on average for four methylsiloxanes with H₃O⁺ and OH⁻, but 30 (30%) too low against six etch rates of silica. Water's own path also runs in such a bath, so a barrier above water's doesn't mean that this etchant slows the step. In our own tests, three new searches in place of the one, with an earlier and less thorough way of following them up, moved 102 barriers by 4 kJ/mol (6%) on average, 13 of them by over 10, and by at most 26. Converging and vibrating the structures again in a triple-zeta basis on every atom moved 21 smaller cases' barriers by 1.2 kJ/mol (1.4%) on average, and by at most 4. The forces leave out the grid's response. Adding it, on a finer grid, moved 34 structures' free energies by 0.3 kJ/mol on average (0.4% of a typical barrier), and by at most 3.", "separate_reactants": {"about": "The zero of every level is the cluster alone at 1 mol/L, and the etchant together with its waters at 1 mol/L, each in the continuum.", "cluster": {"centre": "Si2", "centre's_charge": 1.41, "centre's_neighbours": [{"atoms": "Si2–O3", "group": "O(Si), which leaves", "length_ang": 1.636, "bond_order": 0.73, "charge": -1.02, "hydrogen_bonds_accepted": 0}, {"atoms": "Si2–O1", "group": "OH", "length_ang": 1.65, "bond_order": 0.77, "charge": -0.91, "hydrogen_bonds_accepted": 0, "angle_from_the_leaving_atom": 112}, {"atoms": "Si2–H6", "group": "H", "length_ang": 1.478, "bond_order": 0.87, "charge": -0.2, "angle_from_the_leaving_atom": 107}, {"atoms": "Si2–H7", "group": "H", "length_ang": 1.476, "bond_order": 0.88, "charge": -0.2, "angle_from_the_leaving_atom": 110}], "highest_filled_eV": -10.91, "lowest_empty_eV": 0.917, "imaginary_modes_counted_as_real_per_cm": ["26i"]}, "etchant_with_its_waters": {"molecules": "H₃PO₄ + 4 H₂O", "highest_filled_eV": -11.133}}, "mechanism": "associative: the centre takes a new group, and the bond breaks afterwards", "lowest_path_found": [{"point": "the reactants' complex", "molecules": "H₃PO₄ + Si₂H₆O₂ + 4 H₂O", "free_energy_at_25_C_kJ_per_mol": {"ωB97M-V": 30.4, "PBE0-D3(BJ)": 24.1, "r²SCAN-D4": 25.7, "LC-ωPBE-D3(BJ)": 28.0, "ωB97M-V in C-PCM": 30.4}, "energy_without_thermal_terms_by_ωB97M-V_kJ_per_mol": -32.2, "centre": "Si2", "centre's_charge": 1.38, "centre's_neighbours": [{"atoms": "Si2–O3", "group": "O(Si), which leaves", "length_ang": 1.653, "bond_order": 0.71, "charge": -1.01, "hydrogen_bonds_accepted": 1}, {"atoms": "Si2–O1", "group": "OH", "length_ang": 1.649, "bond_order": 0.76, "charge": -0.88, "hydrogen_bonds_accepted": 1, "angle_from_the_leaving_atom": 110}, {"atoms": "Si2–H15", "group": "H", "length_ang": 1.471, "bond_order": 0.9, "charge": -0.17, "angle_from_the_leaving_atom": 108}, {"atoms": "Si2–H16", "group": "H", "length_ang": 1.478, "bond_order": 0.88, "charge": -0.19, "angle_from_the_leaving_atom": 109}]}, {"point": "saddle 1", "what": "Between the two ends of its descents, Si2–O5 forms.", "unstable_mode_per_cm": "56i", "that_mode_mostly_changes": ["Si2–O5"], "free_energy_at_25_C_kJ_per_mol": {"ωB97M-V": 50.4, "PBE0-D3(BJ)": 50.0, "r²SCAN-D4": 50.0, "LC-ωPBE-D3(BJ)": 50.2, "ωB97M-V in C-PCM": 49.0}, "energy_without_thermal_terms_by_ωB97M-V_kJ_per_mol": -4.5, "centre": "Si2", "centre's_charge": 1.35, "centre's_neighbours": [{"atoms": "Si2–O3", "group": "O(Si), which leaves", "length_ang": 1.689, "bond_order": 0.65, "charge": -1.01, "hydrogen_bonds_accepted": 1}, {"atoms": "Si2–O1", "group": "OH", "length_ang": 1.677, "bond_order": 0.7, "charge": -0.86, "hydrogen_bonds_accepted": 1, "angle_from_the_leaving_atom": 101}, {"atoms": "Si2–O5", "group": "OH₂", "length_ang": 2.43, "bond_order": 0.17, "charge": -0.76, "hydrogen_bonds_accepted": 0, "angle_from_the_leaving_atom": 177}, {"atoms": "Si2–H15", "group": "H", "length_ang": 1.472, "bond_order": 0.87, "charge": -0.19, "angle_from_the_leaving_atom": 104}, {"atoms": "Si2–H16", "group": "H", "length_ang": 1.465, "bond_order": 0.88, "charge": -0.19, "angle_from_the_leaving_atom": 102}]}, {"point": "intermediate 1", "what": "an adduct", "molecules": "Si₂H₈O₃ + H₃PO₄ + 3 H₂O", "free_energy_at_25_C_kJ_per_mol": {"ωB97M-V": 50.2, "PBE0-D3(BJ)": 49.5, "r²SCAN-D4": 48.9, "LC-ωPBE-D3(BJ)": 51.0, "ωB97M-V in C-PCM": 50.1}, "energy_without_thermal_terms_by_ωB97M-V_kJ_per_mol": -14.1, "centre": "Si2", "centre's_charge": 1.34, "centre's_neighbours": [{"atoms": "Si2–O3", "group": "O(Si), which leaves", "length_ang": 1.717, "bond_order": 0.6, "charge": -1.02, "hydrogen_bonds_accepted": 1}, {"atoms": "Si2–O1", "group": "OH₂", "length_ang": 2.187, "bond_order": 0.26, "charge": -0.73, "hydrogen_bonds_accepted": 0, "angle_from_the_leaving_atom": 178}, {"atoms": "Si2–O5", "group": "OH", "length_ang": 1.687, "bond_order": 0.68, "charge": -0.85, "hydrogen_bonds_accepted": 1, "angle_from_the_leaving_atom": 97}, {"atoms": "Si2–H15", "group": "H", "length_ang": 1.467, "bond_order": 0.87, "charge": -0.2, "angle_from_the_leaving_atom": 99}, {"atoms": "Si2–H16", "group": "H", "length_ang": 1.474, "bond_order": 0.87, "charge": -0.2, "angle_from_the_leaving_atom": 101}]}, {"point": "saddle 2", "what": "Between the two ends of its descents, Si2–O3 breaks, H20 moves from O1 to O12, H23 moves from O8 to O13, H27 moves from O12 to O10 and H29 moves from O13 to O3.", "unstable_mode_per_cm": "583i", "that_mode_mostly_changes": ["O10–H27", "O12–H27"], "free_energy_at_25_C_kJ_per_mol": {"ωB97M-V": 78.8, "PBE0-D3(BJ)": 64.7, "r²SCAN-D4": 58.1, "LC-ωPBE-D3(BJ)": 69.3, "ωB97M-V in C-PCM": 82.2}, "energy_without_thermal_terms_by_ωB97M-V_kJ_per_mol": 29.9, "centre": "Si2", "centre's_charge": 1.34, "centre's_neighbours": [{"atoms": "Si2–O3", "group": "O(Si), which leaves", "length_ang": 1.888, "bond_order": 0.43, "charge": -0.98, "hydrogen_bonds_accepted": 1}, {"atoms": "Si2–O1", "group": "OH", "length_ang": 1.778, "bond_order": 0.55, "charge": -0.87, "hydrogen_bonds_accepted": 1, "angle_from_the_leaving_atom": 176}, {"atoms": "Si2–O5", "group": "OH", "length_ang": 1.707, "bond_order": 0.65, "charge": -0.86, "hydrogen_bonds_accepted": 1, "angle_from_the_leaving_atom": 89}, {"atoms": "Si2–H15", "group": "H", "length_ang": 1.48, "bond_order": 0.85, "charge": -0.23, "angle_from_the_leaving_atom": 87}, {"atoms": "Si2–H16", "group": "H", "length_ang": 1.486, "bond_order": 0.84, "charge": -0.22, "angle_from_the_leaving_atom": 89}], "other_changing_bonds": [{"atoms": "O1–H20", "length_ang": 1.494, "bond_order": 0.21}, {"atoms": "O3–H29", "length_ang": 1.401, "bond_order": 0.26}, {"atoms": "O8–H23", "length_ang": 1.422, "bond_order": 0.24}, {"atoms": "O10–H27", "length_ang": 1.228, "bond_order": 0.4}, {"atoms": "O12–H20", "length_ang": 1.04, "bond_order": 0.63}, {"atoms": "O12–H27", "length_ang": 1.184, "bond_order": 0.44}, {"atoms": "O13–H23", "length_ang": 1.061, "bond_order": 0.58}, {"atoms": "O13–H29", "length_ang": 1.075, "bond_order": 0.57}]}, {"point": "the products' complex", "molecules": "H₂PO₄⁻ + SiH₄O₂ + SiH₄O + H₃O⁺ + 2 H₂O", "free_energy_at_25_C_kJ_per_mol": {"ωB97M-V": 46.1, "PBE0-D3(BJ)": 33.5, "r²SCAN-D4": 31.1, "LC-ωPBE-D3(BJ)": 42.5, "ωB97M-V in C-PCM": 52.1}, "energy_without_thermal_terms_by_ωB97M-V_kJ_per_mol": -23.4, "centre": "Si2", "centre's_charge": 1.37, "centre's_neighbours": [{"atoms": "Si2–O3", "group": "OH(Si), which leaves", "length_ang": 3.609, "bond_order": 0, "charge": -0.89, "hydrogen_bonds_accepted": 1}, {"atoms": "Si2–O1", "group": "OH", "length_ang": 1.65, "bond_order": 0.76, "charge": -0.9, "hydrogen_bonds_accepted": 1}, {"atoms": "Si2–O13", "group": "OH", "length_ang": 1.659, "bond_order": 0.74, "charge": -0.88, "hydrogen_bonds_accepted": 1}, {"atoms": "Si2–H15", "group": "H", "length_ang": 1.476, "bond_order": 0.89, "charge": -0.18}, {"atoms": "Si2–H16", "group": "H", "length_ang": 1.477, "bond_order": 0.89, "charge": -0.19}]}], "barrier": {"at_25_C_kJ_per_mol": {"ωB97M-V": 78.8, "PBE0-D3(BJ)": 64.7, "r²SCAN-D4": 58.1, "LC-ωPBE-D3(BJ)": 69.3, "ωB97M-V in C-PCM": 82.2}, "range_over_the_methods_kJ_per_mol": 24.1, "that_range_as_percent_of_ωB97M-V's_barrier": 31, "by_ωB97M-V_it_runs": "from the separate reactants to saddle 2", "its_parts_by_ωB97M-V_kJ_per_mol": {"energy_in_a_vacuum": -3.3, "the_continuum": 33.2, "zero_point_energy": -6.7, "thermal_enthalpy": -3.6, "minus_T_times_entropy": 59.2}, "the_same_rise_by_the_structures'_B3LYP-D4_kJ_per_mol": 73.8}, "rates": [{"celsius": 25, "barrier_by_ωB97M-V_kJ_per_mol": 78.8, "log10_of_the_rate_per_second_with_1_mol_per_L_of_etchant": {"ωB97M-V": -1.0, "PBE0-D3(BJ)": 1.5, "r²SCAN-D4": 2.6, "LC-ωPBE-D3(BJ)": 0.7, "ωB97M-V in C-PCM": -1.6}, "log10_of_the_dilute_rate_constant_from_the_separate_reactants_by_ωB97M-V_L_per_mol_s": -1.0}, {"celsius": 80, "barrier_by_ωB97M-V_kJ_per_mol": 90.3, "log10_of_the_rate_per_second_with_1_mol_per_L_of_etchant": {"ωB97M-V": -0.5, "PBE0-D3(BJ)": 1.6, "r²SCAN-D4": 2.6, "LC-ωPBE-D3(BJ)": 0.9, "ωB97M-V in C-PCM": -1.0}}, {"celsius": 160, "barrier_by_ωB97M-V_kJ_per_mol": 107.0, "log10_of_the_rate_per_second_with_1_mol_per_L_of_etchant": {"ωB97M-V": 0.0, "PBE0-D3(BJ)": 1.8, "r²SCAN-D4": 2.5, "LC-ωPBE-D3(BJ)": 1.2, "ωB97M-V in C-PCM": -0.4}}], "another_path": {"mechanism": "direct: no adduct of the new group was found to lie on the path", "points": ["the reactants' complex", {"point": "saddle 3", "what": "Between the two ends of its descents, Si2–O5 forms, Si2–O3 breaks, H20 moves from O5 to O12, H23 moves from O8 to O13, H27 moves from O12 to O10 and H29 moves from O13 to O3.", "unstable_mode_per_cm": "543i", "that_mode_mostly_changes": ["O5–H20", "O12–H20"], "free_energy_at_25_C_kJ_per_mol": {"ωB97M-V": 81.4, "PBE0-D3(BJ)": 74.4, "r²SCAN-D4": 68.7, "LC-ωPBE-D3(BJ)": 76.0, "ωB97M-V in C-PCM": 88.1}, "energy_without_thermal_terms_by_ωB97M-V_kJ_per_mol": 17.4, "centre": "Si2", "centre's_charge": 1.33, "centre's_neighbours": [{"atoms": "Si2–O3", "group": "OH(Si), which leaves", "length_ang": 2.02, "bond_order": 0.33, "charge": -0.85, "hydrogen_bonds_accepted": 0}, {"atoms": "Si2–O1", "group": "OH", "length_ang": 1.671, "bond_order": 0.71, "charge": -0.88, "hydrogen_bonds_accepted": 1, "angle_from_the_leaving_atom": 86}, {"atoms": "Si2–O5", "group": "OH", "length_ang": 1.796, "bond_order": 0.53, "charge": -0.78, "hydrogen_bonds_accepted": 1, "angle_from_the_leaving_atom": 173}, {"atoms": "Si2–H15", "group": "H", "length_ang": 1.471, "bond_order": 0.87, "charge": -0.19, "angle_from_the_leaving_atom": 87}, {"atoms": "Si2–H16", "group": "H", "length_ang": 1.47, "bond_order": 0.86, "charge": -0.21, "angle_from_the_leaving_atom": 83}], "other_changing_bonds": [{"atoms": "O3–H29", "length_ang": 1.039, "bond_order": 0.63}, {"atoms": "O5–H20", "length_ang": 1.239, "bond_order": 0.39}, {"atoms": "O10–H27", "length_ang": 1.544, "bond_order": 0.17}, {"atoms": "O12–H20", "length_ang": 1.18, "bond_order": 0.44}, {"atoms": "O12–H27", "length_ang": 1.024, "bond_order": 0.66}, {"atoms": "O13–H29", "length_ang": 1.502, "bond_order": 0.2}]}, "the products' complex"], "barrier_at_25_C_kJ_per_mol": {"ωB97M-V": 81.4, "PBE0-D3(BJ)": 74.4, "r²SCAN-D4": 68.7, "LC-ωPBE-D3(BJ)": 76.0, "ωB97M-V in C-PCM": 88.1}}, "net_reaction": {"about": "That bond's reaction with the neutral reagent, between separate molecules in the continuum with no explicit water, each at 1 mol/L but for water, which is pure. Against eight measured equilibria, ωB97M-V's net reactions are 28 kJ/mol (109%) too favourable for the four in which HF replaces a borate's OH, and 6 (47%) off on average for the rest.", "smiles": "O + O[SiH2]O[SiH3] >> O[SiH2]O + O[SiH3]", "free_energy_at_25_C_kJ_per_mol": {"ωB97M-V": 5.0, "PBE0-D3(BJ)": 5.5, "r²SCAN-D4": 4.5, "LC-ωPBE-D3(BJ)": 6.6, "CCSD(T)": 7.5, "ωB97M-V in C-PCM": 5.8}, "energy_without_thermal_terms_by_ωB97M-V_kJ_per_mol": 17.2}, "other_saddles_or_held_points": {"about": "These are the structures' own B3LYP-D4 energies, with no thermal terms, above the reactants' complex. None is on the paths above.", "list": [{"between": ["the products' complex", "an adduct"], "is_a_saddle": true, "energy_kJ_per_mol": 58.3, "changing_bonds_ang": ["Si–O 1.89", "O–H 1.29", "O–H 1.14"]}, {"between": ["the reactants' complex", "an adduct"], "is_a_saddle": true, "energy_kJ_per_mol": 58.6, "changing_bonds_ang": ["Si–O 1.85", "O–H 1.30", "O–H 1.39", "O–H 1.14", "O–H 1.08"]}]}, "starts_in_the_search": 9225, "series": ["Si–OSiH₃, with OH or H on the centre, in which what changes is the number of H groups on the centre", "SiH₂(OH)–OSiH₃ with each etchant"], "structures_ang": {"the separate cluster": ["O -1.043 -1.173 1.556", "Si -1.150 -0.812 -0.051", "O 0.194 -0.055 -0.597", "Si 1.267 1.188 -0.461", "H -0.417 -1.856 1.844", "H -1.301 -2.042 -0.856", "H -2.314 0.089 -0.155", "H 2.068 1.238 -1.705", "H 2.157 0.955 0.702", "H 0.539 2.468 -0.278"], "the reactants' complex": ["O -0.844 -1.152 1.380", "Si -2.000 -2.014 0.579", "O -1.976 -1.641 -1.031", "Si -2.605 -0.476 -2.044", "O 0.326 -2.790 -2.239", "O 1.648 -0.805 0.534", "P 1.788 0.101 -0.751", "O 0.399 0.802 -0.975", "O 2.948 1.018 -0.618", "O 1.980 -0.818 -2.002", "O -0.842 1.501 1.207", "O 3.299 2.432 1.686", "O 0.871 2.613 2.894", "H -0.962 -0.163 1.449", "H -1.634 -3.433 0.715", "H -3.338 -1.692 1.117", "H -2.752 0.799 -1.307", "H -3.931 -0.932 -2.523", "H -1.678 -0.329 -3.184", "H -0.534 -2.483 -1.882", "H 0.148 -3.033 -3.161", "H 0.720 -1.040 0.827", "H -0.074 1.153 -0.152", "H 3.194 1.903 0.855", "H -0.239 1.971 1.857", "H -1.647 2.034 1.125", "H 3.932 1.935 2.224", "H 1.315 -1.582 -2.117", "H 1.768 2.568 2.469", "H 0.718 3.554 3.069"], "saddle 1": ["O 0.264 0.445 -1.652", "Si -0.684 1.702 -1.077", "O -2.226 1.170 -1.517", "Si -3.430 1.652 -2.544", "O 1.492 2.496 -0.339", "O 1.483 -1.394 -0.211", "P 0.585 -1.885 0.994", "O -0.663 -2.629 0.414", "O 1.408 -3.060 1.616", "O 0.244 -0.774 1.927", "O 3.532 -2.333 2.918", "O 2.016 1.290 2.041", "O -2.758 -1.223 -0.124", "H -0.170 -0.100 -2.329", "H -0.531 2.963 -1.820", "H -0.770 1.743 0.386", "H -4.228 2.737 -1.924", "H -4.295 0.478 -2.799", "H -2.847 2.142 -3.817", "H 1.753 2.046 0.507", "H 2.203 2.294 -0.967", "H 1.077 -0.648 -0.746", "H -3.386 -1.739 -0.653", "H 2.242 -2.776 2.123", "H 3.307 -1.668 3.589", "H 4.164 -1.887 2.331", "H 2.898 0.889 2.088", "H 1.389 0.524 2.038", "H -2.597 -0.402 -0.640", "H -1.473 -2.049 0.187"], "intermediate 1": ["O 1.277 2.857 -0.074", "Si -0.319 1.673 -0.989", "O -1.586 0.721 -1.649", "Si -2.647 0.873 -2.902", "O 0.923 0.557 -1.228", "O 1.985 -0.989 0.564", "P 1.327 -1.148 1.984", "O -0.159 -0.648 1.880", "O 1.333 -2.696 2.247", "O 2.033 -0.419 3.067", "O -0.028 -3.864 0.347", "O 2.123 2.270 2.409", "O -1.630 -1.582 -0.078", "H 2.083 2.948 -0.607", "H -0.821 1.812 0.382", "H -0.327 2.820 -1.915", "H -1.924 1.174 -4.164", "H -3.619 1.963 -2.637", "H -3.372 -0.412 -3.036", "H 1.584 2.585 0.838", "H 0.684 -0.136 -1.867", "H 1.584 -0.315 -0.072", "H -0.739 -1.037 1.148", "H 0.850 -3.224 1.524", "H 0.519 -4.128 -0.410", "H -0.583 -3.121 0.022", "H 2.099 1.325 2.695", "H 1.575 2.742 3.054", "H -1.681 -0.835 -0.721", "H -2.545 -1.765 0.185"], "saddle 2": ["O 1.604 2.416 -0.540", "Si 0.102 1.741 -1.210", "O -1.535 0.994 -1.783", "Si -2.342 1.294 -3.188", "O 0.826 0.210 -1.426", "O 1.711 -1.124 0.630", "P 0.602 -1.182 1.758", "O -0.715 -1.668 1.205", "O 1.185 -2.202 2.804", "O 0.520 0.171 2.461", "O 1.171 -4.730 2.115", "O 2.064 1.938 1.903", "O -2.493 -0.408 0.018", "H 2.391 2.368 -1.105", "H -0.577 2.064 0.065", "H 0.089 2.637 -2.396", "H -1.494 0.978 -4.366", "H -2.754 2.719 -3.281", "H -3.555 0.440 -3.216", "H 1.910 2.165 0.900", "H 0.242 -0.424 -1.870", "H 1.427 -0.601 -0.188", "H -1.712 -0.913 0.528", "H 1.171 -3.172 2.520", "H 1.744 -4.888 1.347", "H 0.288 -5.010 1.824", "H 1.312 1.071 2.193", "H 1.842 2.734 2.414", "H -2.094 0.201 -0.773", "H -2.930 0.182 0.656"], "the products' complex": ["O 1.734 1.743 -0.057", "Si 0.570 2.469 -0.972", "O -2.066 0.687 0.731", "Si -2.411 1.665 2.027", "O -2.127 -2.279 -1.152", "O 1.208 -0.173 1.759", "P 0.691 -1.527 1.109", "O -0.814 -1.596 1.130", "O 1.191 -2.629 2.149", "O 1.342 -1.731 -0.245", "O 3.358 -0.073 -1.051", "O -0.143 -1.052 -2.186", "O -0.633 1.406 -1.391", "H 2.409 1.153 -0.514", "H 1.144 2.954 -2.243", "H -0.005 3.539 -0.132", "H -1.167 2.099 2.711", "H -3.274 0.953 3.001", "H -3.119 2.844 1.481", "H -2.146 -3.233 -1.326", "H -1.723 -2.176 -0.253", "H 1.356 0.578 1.118", "H -1.615 -0.190 0.914", "H 2.158 -2.721 2.210", "H 3.421 -0.116 -2.017", "H 2.713 -0.778 -0.799", "H -0.997 -1.562 -1.915", "H 0.529 -1.337 -1.448", "H -1.254 1.159 -0.646", "H -0.330 -0.079 -1.992"], "saddle 3": ["O 0.332 0.450 -1.269", "Si -0.960 1.307 -0.645", "O -2.090 -0.254 -1.251", "Si -2.112 -0.920 -2.796", "O -0.019 2.652 0.083", "O 0.984 -1.849 -0.102", "P 1.145 -1.534 1.454", "O -0.183 -1.520 2.147", "O 1.921 -2.837 1.973", "O 2.020 -0.309 1.633", "O 2.887 0.985 -0.644", "O 1.199 2.076 2.091", "O -2.390 -1.864 0.689", "H 1.242 0.827 -1.134", "H -1.703 2.132 -1.611", "H -1.497 0.961 0.679", "H -1.069 -1.961 -2.923", "H -1.861 0.199 -3.728", "H -3.448 -1.513 -3.024", "H 0.610 2.391 1.118", "H 0.502 3.234 -0.495", "H 0.693 -1.050 -0.627", "H -1.582 -1.755 1.268", "H 2.840 -2.908 1.664", "H 3.130 1.885 -0.379", "H 2.718 0.506 0.203", "H 1.495 1.101 1.978", "H 0.599 2.111 2.854", "H -2.256 -0.903 -0.457", "H -3.148 -1.638 1.250"]}, "run_times": ["search by a learned potential (OrbMol-v2) plus a model of solvation (30 atoms): 645 s on 32 vCPUs (AMD EPYC).", "convergence of saddles, with the descents to their ends, by B3LYP-D4 in C-PCM water, in PySCF, 5 runs (30 atoms): 694 to 1,066 s each on 16 vCPUs (AMD EPYC, Intel Xeon).", "relaxation of the lowest candidates by B3LYP-D4 in C-PCM water, in PySCF, 3 runs (30 atoms): 421 to 561 s each on 16 vCPUs (AMD EPYC, Intel Xeon).", "vibrations by B3LYP-D4 in C-PCM water, in PySCF, 6 runs (30 atoms): 728 to 1,015 s each on 32 vCPUs (AMD EPYC, Intel Xeon).", "def2-TZVPD single points in PySCF, in four functionals in SMD water, and in ωB97M-V also in C-PCM and a vacuum, 8 runs (30 atoms): 639 to 874 s each on 8 vCPUs (AMD EPYC).", "search by a learned potential (OrbMol-v2) plus a model of solvation, 4 runs (3 to 10 atoms): 10 to 256 s each on 4 vCPUs (AMD EPYC).", "relaxation of the lowest candidates by B3LYP-D4 in C-PCM water, in PySCF, 4 runs (3 to 10 atoms): 17 to 348 s each on 4 vCPUs (AMD EPYC).", "vibrations by B3LYP-D4 in C-PCM water, in PySCF, 4 runs (3 to 10 atoms): 7 to 143 s each on 4 vCPUs (AMD EPYC, Intel Xeon).", "search by a learned potential (OrbMol-v2) plus a model of solvation (20 atoms): 636 s on 16 vCPUs (Intel Xeon).", "relaxation of the lowest candidates by B3LYP-D4 in C-PCM water, in PySCF (20 atoms): 182 s on 8 vCPUs (AMD EPYC).", "vibrations by B3LYP-D4 in C-PCM water, in PySCF (20 atoms): 343 s on 16 vCPUs (AMD EPYC).", "def2-TZVPD single points in PySCF, in four functionals in SMD water, and in ωB97M-V also in C-PCM and a vacuum, 5 runs (3 to 20 atoms): 18 to 464 s each on 4 vCPUs (AMD EPYC, Intel Xeon)."]}